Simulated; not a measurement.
{"formula": "RbTi2Br9", "space_group": "P2/c", "property": "point defect", "of": {"defect": "Sr on Rb's site"}, "method": {"name": "r²SCAN+rVV10 supercell at one k-point, searched from several starting structures in PBEsol, corrected for its size, and set against HSE06's band edges", "program": "VASP 6.6.1, with our DFT code for the band edges and the permittivity, our DFT code for the search for higher spins, and pydefect 0.10.1 for the correction"}, "notes": ["Charges from +1 to −1 were calculated, in a supercell of 48 atoms whose images lie 11.6 Å apart. There, at one mean-value k-point, away from Γ, VASP relaxed eleven defect structures with PBEsol, and then, with r²SCAN+rVV10, the best at each charge that the defect held. A relaxation stops, often at its first step in the second functional, once it is predicted to gain under 4 meV more in the first or 8 meV in the second, and that gain is counted. One that runs out of steps may have up to 50 meV left. The size correction (after Kumagai and Oba) uses a static permittivity of 6.6 to 10.7 by axis.", "The remaining notes are on the crystal's structure and ground state.", "The gap of a halide in r²SCAN+rVV10 is typically 25 to 35% too narrow, by our tests."], "caution": "Some of these results are doubtful; see the notes after them.", "values": {"host_band_gap_eV": 2.69, "stable_charges": [1, 0], "further_charges_may_be_stable": true, "transition_levels": [{"charges": "+1/0", "above_valence_band_eV": 1.83, "below_conduction_band_eV": 0.86, "kind": "electron localised at the defect"}], "formation_energy_with_fermi_level_at_valence_band_top_eV": {"+1": -1.07, "0": 0.77}, "formation_energy_with_fermi_level_in_mid_gap_eV": 0.28, "growth_for_these_energies": {"chemical_potentials_from_elements_at_0_K_eV": {"Sr": -5.41, "Rb": -3.42}, "in_equilibrium_with": ["the phases into which the crystal would decompose, in its place", "solid Rb₂TiBr₆ (structure by analogy)", "solid TiBr₄ (structure by analogy)", "solid SrBr₂ from the Materials Project", "solid TiBr₃ from the Materials Project"]}, "unpaired_electrons": {"+1": 0, "0": 1}, "capture_of_a_carrier": {"charge_before": 0, "captures": "hole", "zero_phonon_line_eV": 1.84, "relaxation_energy_eV": 0.34, "mean_phonon_energy_meV": 29, "huang_rhys_factor": 11.8, "classical_barrier_to_nonradiative_capture_eV": 1.65, "emission_peak_if_radiative_eV": 1.5, "emission_width_at_300_K_eV": 0.33}}, "structure": {"cell": {"a": 9.571, "b": 6.518, "c": 12.564, "beta": 113.09}, "sites": [["Rb", "2e", 0, 0.0856, 0.25], ["Ti", "4g", 0.3233, 0.245, 0.6321], ["Br", "2f", 0.5, 0.4571, 0.25], ["Br", "4g", 0.1067, 0.3985, 0.6534], ["Br", "4g", 0.2036, 0.0782, 0.0553], ["Br", "4g", 0.2944, 0.4022, 0.4541], ["Br", "4g", 0.4112, 0.0904, 0.8443]], "relaxed_in": "r²SCAN+rVV10", "starting_structure": "a guess, made by putting other elements into another crystal's structure, and relaxing or resizing it with learned potentials"}, "ground_state": {"method": "r²SCAN+rVV10", "program": "our DFT code", "energy_above_hull_meV_per_atom": 5, "magnetic_order": "none"}, "notes_on_the_results": {"notes": ["Aligned by the mean electrostatic potential, HSE06's valence-band top lies 0.44 eV below r²SCAN+rVV10's, and its conduction-band bottom 0.43 eV above r²SCAN+rVV10's, whose gap is 1.82 eV with the supercell's settings. Unless it is said below, a deep level stays put while those edges move, so its depth changes by that edge's shift.", "At the level (+1/0) the electron is localised on a single Ti (one with 6 Br neighbours). Its energy is taken from the orbital that it fills, in the distorted cell with that orbital empty, since r²SCAN would spread it out, and moves with the conduction-band bottom from r²SCAN to HSE06.", "At a charge of +1, it has 7 Br at 3.11 to 3.39 Å, where Rb had 12 Br at 3.62 to 3.85 Å (of which 5 Br are now 4.26 to 4.77 Å away), and lies 1.1 Å off the site. At a charge of −1, with two unpaired electrons and 71% of the atoms' spin on three Ti, it has 7 Br at 3.11 to 3.30 Å, where Rb had 12 Br at 3.62 to 3.85 Å (of which 5 Br are now 4.23 to 4.68 Å away), and lies 1.0 Å off the site. At a charge of 0 the defect has the localised electron. 74% of its orbital is on one Ti, with 9% on another Ti nearby. The first Ti's 6 bonds to Br, of 2.39 to 2.64 Å, change by between −0.01 and +0.09 Å. Farther out, one Sr at 4.30 Å moves most, by 0.21 Å.", "By these energies the crystal can't form from Br₂ at 1000 K and 1 bar (−1.08 eV for Br), so, of the growths that its competing phases allow, the one that needs the least of that gas is taken, whether or not it is the best. These energies put the crystal 5 meV per atom above its competing phases of other formulas, which is within the functional's error, so it is taken as level with them, which narrows the chemical potentials' range or fixes them.", "Where a closed shell's last filled and first empty orbitals lay close in energy and were at least partly localised, our DFT code relaxed it in r²SCAN+rVV10 both without spin and as a triplet. For the charge of −1, where they lay 0.08 eV apart, the triplet was then relaxed in VASP too, and there it lies 1.15 eV lower than the closed shell once the spread carriers have moved with the band edges (0.30 eV lower before), and so takes its place. No state with opposed spins and no net moment was sought.", "At a charge of 0 the defect can capture a hole from the valence-band top, which frees 1.84 eV. The atoms then move, by 4.9 amu^½ Å in mass-weighted distance, and give 0.34 eV to phonons, so the emission peaks at 1.50 eV. Of that relaxation, 0.17 eV is the correction for the cell's size, mostly for the ions' polarisation beyond it. The motion and its forces are only those within the cell. By the forces that set off that motion, the phonons' mean energy is 29 meV, and so the Huang–Rhys factor is 12. That makes the band 0.23 eV wide at half its height in the cold, and 0.33 eV at 300 K. The two states' parabolas cross 1.7 eV up, which is the classical barrier to capture without light. Any error in HSE06's gap passes into these energies. Stiff modes rule the phonons' mean energy, so the Huang–Rhys factor is a lower bound. The hole is taken from its band's edge, though by this method it first traps itself in this crystal, by 0.25 eV, which would lower the zero-phonon line by as much. In our tests in GaN, this method's emission peaks were 0.15 to 0.9 eV too low.", "At a charge of −1 the extra electrons spread widely from each of the search's usual starting structures that settled in PBEsol, whose conduction band lies too low. So four distorted starting structures were relaxed again at a k-point where that band lies 0.06 eV higher. None gave a settled structure with those electrons localised in the gap. The triplet at that charge comes from a separate test. A DX centre isn't ruled out.", "At a charge of −1, but for the move of the conduction-band bottom to HSE06's, electrons are bound hardly more deeply than in the perfect crystal, if at all, and may lie on the host. So that charge isn't counted. By this method an electron also traps itself in the perfect crystal, by 0.24 eV, so no more than the rest of its depth binds it to the defect. Whether a charge more negative than 0 is stable isn't known, since that turns on an energy that this method can't give.", "These numbers aren't settled, and are only for information. With the Fermi level at the valence-band top, the formation energy came out at 3.06 eV at a charge of −1. Counted from the valence-band top, the runs put the level (0/−1) at 2.29 eV.", "With the Fermi level less than 1.07 eV above the valence-band top its energy is below zero, so it would form until it had pushed the Fermi level back.", "Each charge's spin was chosen at a k-point that splits degenerate levels, and in PBEsol unless another came close there or a triplet was run as above, so a higher one may be the true one. Only the nearest neighbours are listed, so longer bonds may be left out. HSE06 often makes so wide a gap too narrow, by a few tenths of an eV or, in the widest, by over 2 eV, so levels may lie further from one edge or both than is given, and one just inside the true gap may be missed. The edges' error also passes into the formation energies of charged states, and of those with a shallow or localised carrier."], "on_the_method": {"known_error": "Twenty donors' levels were 0.15 eV from measured ones on average, but the seven deeper than 0.1 eV were 0.4 off and the worst 1.4; formation energies were 0.5 eV off for Schottky and Frenkel pairs, nearly all in halides, and a like calculation of neutral oxygen vacancies was 0.8 eV off."}}, "run_times": {"this_property": ["Our DFT code, r²SCAN single point (24 atoms, 12 k-points): 10 s on 4 vCPUs (Intel Xeon).", "Our DFT code, r²SCAN single point (24 atoms, 60 k-points): 14 s on 16 vCPUs (Intel Xeon).", "Our DFT code, r²SCAN single point with band energies, 4 runs (24 atoms): from 10 s (45 k-points, bands at 4 k-points) to 16 s (12 k-points, bands at 55 k-points) on 16 vCPUs, summing to 54 s.", "Our DFT code, HSE06 single point with band energies (24 atoms, 12 k-points, bands at 3 k-points): 2.4 min on 32 vCPUs (Intel Xeon).", "Our DFT code, r²SCAN DFPT Γ-point phonons, permittivity and Born charges with their ground state (24 atoms, 24 k-points, further k-points of its own for the field's response): 94 s on 16 vCPUs (AMD EPYC).", "pydefect, finite-size charge corrections, 19 runs: 2 to 4 s each on 4 vCPUs, summing to 44 s.", "Our DFT code, r²SCAN+rVV10 relaxation of a supercell's atoms, to compare its spins, 2 runs (48 atoms, 1 k-point): 89 s (2 steps) and 8.3 min (spin-polarised, 4 steps) on 4 vCPUs (Intel Xeon).", "Its runs, timed or not, include those on the perfect crystal, and any on an element, but not those behind its hull of competing phases."]}}